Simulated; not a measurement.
{"material": "Rh₃Te₂ on 6H-SiC(0001)", "family": "contacts to silicon carbide", "design": {"semiconductor": "6H-SiC", "face": "(0001)", "contact": "Rh3Te2"}, "name": "Rh₃Te₂ on 6H-SiC(0001)", "semiconductor": "6H-SiC", "semiconductor_face": "(0001)", "contact": "Rh3Te2", "contact_structure": "relaxed from COD 2310516", "contact_space_group": "Cmcm", "spin": "none, so any magnetic order is left out", "terminating_element": null, "segregated_element": null, "method": "Periodic cells of alternating semiconductor and contact, each with two interfaces and its own orientation of the contact, which takes the strain. The learned potential PET-MAD chose each cell's endings and arrangement. Our DFT code then relaxed all but the semiconductor's middle in r²SCAN (PAW, 480 eV). A barrier joins r²SCAN's Fermi level to the bulk's HSE06 band edges through the electrostatic potential in that middle, with spin–orbit coupling in the valence edge. It is the named face's, and the interface energy is the mean of that face's and the opposite one's. The interface energy is against the bulk semiconductor and the strained contact, whose strain energy is the learned potential's, at the chemical potentials given, which are in the middle of any range that is left free, and against the pure element for any added atoms. That with no reservoir has each cell at the potentials that favour it least, of those that the two crystals allow. A relaxation has settled once its forces are under 0.12 eV/Å and the next step promises under 0.03 eV, or once they are under 0.35 eV/Å and two steps have gained under 0.03 eV.", "check_against_measurements": {"summary": "This method failed its comparison with measurements on such contacts. Against 8 published barriers of cleanly laid or reacted contacts on bare 6H-SiC, it was 0.39 eV off (root mean square), and 0.18 eV too high on average. Seven more, on oxygen-covered 3C-SiC, were 0.71 eV too low. Over all 15, the difference between two contacts was 0.51 eV off, which is worse than the 0.41 eV of predicting none, and had the right sign in only 12 of 23 pairs that differ by 0.2 eV or more. Most compounds, and interface energies, are unchecked. The calculated gaps are 0.11 to 0.14 eV under the measured ones in Hara's thesis (Kyoto University). So these values are this method's, and aren't known to be a real contact's.", "properties": {}}, "notes": ["on this polar face the barrier is rough, as the potential's slope in the semiconductor's middle is followed in a straight line to the face", "every interface is clean and at 0 K; the search lets the outer 3 to 4 Å of each crystal mix, which for a reactive metal can take up most or all of the contact, as that may be only 11 Å thick", "the search is short and can miss the lowest arrangement, and the barriers have no image lowering or band bending", "the k-mesh is shifted to leave out the zone's centre, so states at a band's very edge aren't sampled; a negative barrier means that the Fermi level lies in the band, and its size is rough", "VASP supplied the band edges' small steps from the k-mesh to the true extrema, and the spin–orbit shift", "the search could add or remove outer atoms, so the element that meets the contact needn't be the one that usually ends this face"], "electron_barrier_eV": 1.37, "hole_barrier_eV": 1.54, "hse06_band_gap_eV": 2.91, "interface_energy_J_per_m2": 0.73, "interface_energy_with_no_reservoir_J_per_m2": 1.16, "values_are": "means over the cells", "cells_without_a_result": 0, "barrier_standard_error_eV": 0.19, "barrier_standard_error_is": "from the 0.27 eV by which such a contact's cells usually scatter", "chemical_potentials_against_the_elements_eV": {"Si": -0.36, "C": -0.36, "Rh": -0.23, "Te": -0.35}, "cells": [{"contact_face": "(001)", "contact_strains_percent": [-1.8, -4.3], "area_angstrom2": 65.6, "formula": "C72Rh33Si81Te21", "electron_barrier_eV": 1.42, "hole_barrier_eV": 1.49, "interface_energy_J_per_m2": 0.74, "rough_electron_barrier_at_the_opposite_face_eV": 1.03, "k_mesh": [4, 4, 1], "largest_force_eV_per_angstrom": 0.049, "relaxation_settled": true, "thickest_mixed_layer_angstrom": 0.3, "contact_atoms": 54, "contact_atoms_over_3.6_angstrom_from_the_semiconductors": 35, "structure_from_the_learned_potential": {"lattice_angstrom": [[-1.538, 7.993, 0.0], [-7.692, -2.664, 0.0], [-2.409, -1.036, 40.967]], "species": ["Rh", "Te", "Te", "Rh", "Rh", "Te", "Te", "Te", "Te", "Rh", "Rh", "Rh", "Rh", "Rh", "Rh", "Rh", "Si", "Si", "Si", "Si", "Si", "Si", "Si", "Si", "C", "C", "C", "C", "C", "C", "C", "C", "Si", "Si", "Si", "Si", "Si", "Si", "Si", "Si", "C", "C", "C", "C", "C", "C", "C", "C", "Si", "Si", "Si", "Si", "Si", "Si", "Si", "Si", "C", "C", "C", "C", "C", "C", "C", "C", "Si", "Si", "Si", "Si", "Si", "Si", "Si", "Si", "C", "C", "C", "C", "C", "C", "C", "C", "Si", "Si", "Si", "Si", "Si", "Si", "Si", "Si", "C", "C", "C", "C", "C", "C", "C", "C", "Si", "Si", "Si", "Si", "Si", "Si", "Si", "Si", "C", "C", "C", "C", "C", "C", "C", "C", "Si", "Si", "Si", "Si", "Si", "Si", "Si", "Si", "C", "C", "C", "C", "C", "C", "C", "C", "Si", "Si", "Si", "Si", "Si", "Si", "Si", "Si", "C", "C", "C", "C", "C", "C", "C", "C", "Si", "Si", "Si", "Si", "Si", "Si", "Si", "Si", "C", "C", "C", "C", "C", "C", "C", "C", "Si", "Si", "Si", "Si", "Si", "Si", "Si", "Si", "Rh", "Rh", "Si", "Te", "Rh", "Rh", "Te", "Rh", "Te", "Rh", "Te", "Rh", "Te", "Rh", "Te", "Rh", "Rh", "Rh", "Te", "Te", "Te", "Rh", "Rh", "Rh", "Rh", "Rh", "Rh", "Te", "Te", "Te", "Rh", "Rh", "Rh", "Te", "Te", "Te", "Rh", "Rh", "Rh"], "cartesian_positions_angstrom": [[-7.436, -0.378, -17.61], [-1.507, 6.314, -17.509], [-3.02, 0.118, -17.524], [-5.645, 5.768, -17.532], [-3.016, 4.218, -17.532], [-6.123, 1.873, -17.435], [-1.595, 2.795, -15.856], [-6.06, -1.716, -15.837], [-4.395, 4.884, -15.412], [-3.0, 1.836, -13.667], [-4.633, -0.918, -13.656], [-7.656, 4.486, -13.656], [-3.225, 6.863, -13.653], [-1.609, 4.369, -13.654], [-7.67, -0.882, -13.632], [-6.126, 1.914, -13.639], [-1.547, 0.756, -12.308], [-4.583, 0.922, -12.29], [-1.524, 6.205, -12.278], [-7.658, 0.949, -12.276], [-3.305, 3.651, -12.267], [-5.942, 3.721, -12.26], [-4.703, 5.946, -12.221], [-6.144, -1.779, -12.205], [-1.542, 0.87, -10.415], [-4.616, 0.888, -10.402], [-7.688, 0.896, -10.4], [-1.534, 6.222, -10.393], [-3.092, 3.558, -10.381], [-6.14, 3.56, -10.374], [-6.151, -1.778, -10.359], [-4.62, 6.199, -10.355], [-3.076, 1.776, -9.778], [-1.546, 4.441, -9.772], [-7.704, -0.888, -9.774], [-6.148, 1.785, -9.766], [-3.081, 7.095, -9.761], [-7.683, 4.431, -9.751], [-4.608, -0.885, -9.749], [-4.618, 4.435, -9.704], [-7.697, -0.887, -7.888], [-3.077, 1.774, -7.886], [-1.539, 4.441, -7.884], [-6.153, 1.774, -7.879], [-3.076, 7.104, -7.876], [-7.692, 4.44, -7.871], [-4.617, -0.886, -7.87], [-4.614, 4.438, -7.84], [-1.542, 2.665, -7.242], [-6.158, 0.0, -7.238], [-3.076, 0.0, -7.236], [-7.692, 2.662, -7.237], [-0.002, 0.001, -7.238], [-4.614, 2.658, -7.229], [-3.073, 5.329, -7.227], [-6.156, 5.329, -7.224], [-6.156, -0.001, -5.349], [-7.693, 2.663, -5.347], [-3.077, 0.0, -5.347], [-4.616, 2.66, -5.342], [-6.156, 5.33, -5.34], [-0.001, 0.002, -5.349], [-1.54, 2.664, -5.351], [-3.075, 5.33, -5.342], [-7.693, -0.888, -4.718], [-1.538, 4.44, -4.717], [-4.616, -0.887, -4.717], [-6.155, 1.775, -4.717], [-7.694, 4.44, -4.717], [-3.076, 7.106, -4.717], [-3.076, 1.776, -4.717], [-4.615, 4.44, -4.717], [-7.692, -0.888, -2.831], [-1.538, 4.441, -2.831], [-4.615, -0.888, -2.831], [-6.153, 1.776, -2.831], [-7.692, 4.441, -2.831], [-3.077, 7.105, -2.831], [-3.077, 1.776, -2.831], [-4.615, 4.441, -2.831], [-1.538, 0.888, -2.204], [-3.077, 3.553, -2.204], [-6.153, -1.776, -2.204], [-7.692, 0.888, -2.204], [-1.538, 6.217, -2.204], [-4.615, 6.217, -2.204], [-4.615, 0.888, -2.204], [-6.153, 3.553, -2.204], [-1.538, 0.888, -0.317], [-3.077, 3.553, -0.317], [-6.153, -1.776, -0.317], [-7.692, 0.888, -0.317], [-1.538, 6.217, -0.317], [-4.615, 6.217, -0.317], [-4.615, 0.888, -0.317], [-6.153, 3.553, -0.317], [-6.153, 0.0, 0.314], [-7.692, 2.664, 0.314], [-3.077, 0.0, 0.314], [-4.615, 2.664, 0.314], [-6.153, 5.329, 0.314], [0.0, 0.0, 0.314], [-1.538, 2.664, 0.314], [-3.077, 5.329, 0.314], [-6.153, 0.0, 2.206], [-7.692, 2.664, 2.206], [-3.077, 0.0, 2.206], [-4.615, 2.664, 2.206], [-6.153, 5.329, 2.206], [0.0, 0.0, 2.206], [-1.538, 2.664, 2.206], [-3.077, 5.329, 2.206], [-1.538, 0.888, 2.831], [-3.077, 3.553, 2.831], [-6.153, -1.776, 2.831], [-7.692, 0.888, 2.831], [-1.538, 6.217, 2.831], [-4.615, 6.217, 2.831], [-4.615, 0.888, 2.831], [-6.153, 3.553, 2.831], [-1.541, 0.89, 4.72], [-3.078, 3.555, 4.718], [-6.151, -1.777, 4.718], [-7.688, 0.89, 4.719], [-1.537, 6.226, 4.716], [-4.616, 6.214, 4.726], [-4.616, 0.887, 4.72], [-6.153, 3.55, 4.724], [-7.689, -0.888, 5.339], [-1.537, 4.45, 5.331], [-4.617, -0.889, 5.351], [-6.149, 1.775, 5.358], [-7.688, 4.443, 5.349], [-3.079, 7.107, 5.347], [-3.083, 1.779, 5.346], [-4.618, 4.435, 5.357], [-1.535, 4.46, 7.205], [-7.691, -0.889, 7.223], [-3.085, 1.783, 7.234], [-4.62, -0.887, 7.244], [-3.081, 7.103, 7.24], [-7.682, 4.445, 7.245], [-4.62, 4.426, 7.254], [-6.145, 1.772, 7.257], [-1.538, 2.687, 7.809], [-9.228, 5.332, 7.842], [-3.088, 0.009, 7.859], [-3.081, 5.312, 7.859], [-7.687, 2.659, 7.863], [-6.161, -0.006, 7.888], [-6.14, 5.338, 7.889], [-4.613, 2.656, 7.925], [-1.527, 2.728, 9.658], [-3.093, 5.302, 9.744], [-3.088, 0.012, 9.756], [-7.679, 2.667, 9.756], [-1.544, 7.986, 9.765], [-6.188, -0.018, 9.786], [-6.135, 5.349, 9.796], [-4.595, 2.63, 9.871], [-3.096, 7.079, 10.256], [-7.672, 4.441, 10.301], [-7.786, -0.885, 10.383], [-2.959, 1.787, 10.39], [-1.539, 4.463, 10.443], [-6.179, 1.739, 10.49], [-4.637, -0.857, 10.494], [-4.606, 4.431, 10.523], [-1.574, 1.713, 12.439], [-1.552, 4.635, 12.734], [-6.994, -0.57, 12.797], [-3.267, 6.852, 12.783], [-6.404, 1.662, 12.837], [-4.65, -0.679, 12.836], [-7.358, 4.127, 12.868], [-4.668, 4.466, 12.886], [-3.924, 1.948, 13.392], [-7.502, -2.342, 14.239], [-0.81, 3.622, 15.33], [-2.163, 1.447, 15.387], [-5.537, -1.028, 15.476], [-5.069, 2.885, 15.536], [-3.975, 5.176, 15.539], [-6.428, 0.873, 16.949], [-3.347, -0.874, 16.986], [-1.818, 5.408, 16.966], [-3.849, 1.703, 17.487], [-0.795, 0.021, 17.181], [-6.979, 3.526, 17.326], [-4.409, 4.346, 17.98], [-1.366, 2.648, 17.896], [-5.95, -1.859, 17.95], [-5.691, 2.284, 19.379], [-2.425, 0.445, 19.398], [-8.789, 4.116, 19.418], [-6.954, 0.043, 19.43], [-5.351, 6.271, 19.443], [-2.29, 4.518, 19.441], [-4.413, 4.355, 20.998], [-1.373, 2.602, 20.983], [-5.96, -1.826, 20.984], [-3.923, 1.75, 21.394], [-0.764, -0.026, 21.485], [-6.983, 3.541, 21.325], [-6.486, 0.916, 21.905], [-3.344, -0.884, 21.896], [-1.791, 5.318, 21.922]]}, "structure_relaxed_in_r2scan": {"lattice_angstrom": [[-1.538, 7.993, 0.0], [-7.692, -2.664, 0.0], [-2.364, -1.021, 41.05]], "species": ["Rh", "Te", "Te", "Rh", "Rh", "Te", "Te", "Te", "Te", "Rh", "Rh", "Rh", "Rh", "Rh", "Rh", "Rh", "Si", "Si", "Si", "Si", "Si", "Si", "Si", "Si", "C", "C", "C", "C", "C", "C", "C", "C", "Si", "Si", "Si", "Si", "Si", "Si", "Si", "Si", "C", "C", "C", "C", "C", "C", "C", "C", "Si", "Si", "Si", "Si", "Si", "Si", "Si", "Si", "C", "C", "C", "C", "C", "C", "C", "C", "Si", "Si", "Si", "Si", "Si", "Si", "Si", "Si", "C", "C", "C", "C", "C", "C", "C", "C", "Si", "Si", "Si", "Si", "Si", "Si", "Si", "Si", "C", "C", "C", "C", "C", "C", "C", "C", "Si", "Si", "Si", "Si", "Si", "Si", "Si", "Si", "C", "C", "C", "C", "C", "C", "C", "C", "Si", "Si", "Si", "Si", "Si", "Si", "Si", "Si", "C", "C", "C", "C", "C", "C", "C", "C", "Si", "Si", "Si", "Si", "Si", "Si", "Si", "Si", "C", "C", "C", "C", "C", "C", "C", "C", "Si", "Si", "Si", "Si", "Si", "Si", "Si", "Si", "C", "C", "C", "C", "C", "C", "C", "C", "Si", "Si", "Si", "Si", "Si", "Si", "Si", "Si", "Rh", "Rh", "Si", "Te", "Rh", "Rh", "Te", "Rh", "Te", "Rh", "Te", "Rh", "Te", "Rh", "Te", "Rh", "Rh", "Rh", "Te", "Te", "Te", "Rh", "Rh", "Rh", "Rh", "Rh", "Rh", "Te", "Te", "Te", "Rh", "Rh", "Rh", "Te", "Te", "Te", "Rh", "Rh", "Rh"], "cartesian_positions_angstrom": [[-7.473, -0.341, -17.66], [-1.545, 6.344, -17.569], [-3.07, 0.157, -17.588], [-5.605, 5.762, -17.585], [-3.122, 4.292, -17.599], [-6.159, 1.902, -17.402], [-1.648, 2.868, -15.861], [-6.054, -1.666, -15.841], [-4.337, 5.07, -15.413], [-2.975, 1.82, -13.651], [-4.655, -0.916, -13.644], [-7.66, 4.481, -13.638], [-3.231, 6.864, -13.653], [-1.624, 4.384, -13.637], [-7.677, -0.845, -13.643], [-6.105, 1.868, -13.622], [-1.507, 0.757, -12.299], [-4.555, 0.904, -12.28], [-1.534, 6.214, -12.269], [-7.672, 0.949, -12.27], [-3.268, 3.621, -12.254], [-5.969, 3.702, -12.277], [-4.717, 5.997, -12.214], [-6.169, -1.78, -12.206], [-1.535, 0.869, -10.404], [-4.609, 0.883, -10.394], [-7.686, 0.895, -10.394], [-1.531, 6.218, -10.385], [-3.093, 3.553, -10.371], [-6.136, 3.562, -10.375], [-6.15, -1.779, -10.353], [-4.618, 6.194, -10.344], [-3.071, 1.769, -9.775], [-1.541, 4.442, -9.773], [-7.699, -0.89, -9.77], [-6.144, 1.783, -9.772], [-3.075, 7.095, -9.76], [-7.683, 4.431, -9.754], [-4.608, -0.889, -9.748], [-4.617, 4.432, -9.704], [-7.694, -0.888, -7.881], [-3.073, 1.772, -7.88], [-1.538, 4.438, -7.88], [-6.15, 1.774, -7.879], [-3.074, 7.1, -7.872], [-7.688, 4.437, -7.869], [-4.613, -0.889, -7.866], [-4.612, 4.435, -7.838], [-1.538, 2.662, -7.241], [-6.154, -0.001, -7.241], [-3.073, -0.002, -7.237], [-7.69, 2.66, -7.24], [0.001, -0.002, -7.241], [-4.612, 2.655, -7.232], [-3.071, 5.327, -7.23], [-6.154, 5.328, -7.226], [-6.154, -0.001, -5.348], [-7.69, 2.662, -5.347], [-3.075, -0.001, -5.345], [-4.614, 2.66, -5.342], [-6.154, 5.328, -5.339], [0.001, 0.0, -5.348], [-1.538, 2.664, -5.348], [-3.073, 5.328, -5.341], [-7.692, -0.889, -4.718], [-1.537, 4.44, -4.717], [-4.615, -0.888, -4.717], [-6.153, 1.774, -4.717], [-7.692, 4.44, -4.717], [-3.075, 7.105, -4.717], [-3.076, 1.775, -4.716], [-4.613, 4.439, -4.717], [-7.692, -0.888, -2.831], [-1.538, 4.441, -2.831], [-4.615, -0.888, -2.831], [-6.153, 1.776, -2.831], [-7.692, 4.441, -2.831], [-3.077, 7.105, -2.831], [-3.077, 1.776, -2.831], [-4.615, 4.441, -2.831], [-1.538, 0.888, -2.204], [-3.077, 3.553, -2.204], [-6.153, -1.776, -2.204], [-7.692, 0.888, -2.204], [-1.538, 6.217, -2.204], [-4.615, 6.217, -2.204], [-4.615, 0.888, -2.204], [-6.153, 3.553, -2.204], [-1.538, 0.888, -0.317], [-3.077, 3.553, -0.317], [-6.153, -1.776, -0.317], [-7.692, 0.888, -0.317], [-1.538, 6.217, -0.317], [-4.615, 6.217, -0.317], [-4.615, 0.888, -0.317], [-6.153, 3.553, -0.317], [-6.153, 0.0, 0.314], [-7.692, 2.664, 0.314], [-3.077, 0.0, 0.314], [-4.615, 2.664, 0.314], [-6.153, 5.329, 0.314], [0.0, 0.0, 0.314], [-1.538, 2.664, 0.314], [-3.077, 5.329, 0.314], [-6.153, 0.0, 2.206], [-7.692, 2.664, 2.206], [-3.077, 0.0, 2.206], [-4.615, 2.664, 2.206], [-6.153, 5.329, 2.206], [0.0, 0.0, 2.206], [-1.538, 2.664, 2.206], [-3.077, 5.329, 2.206], [-1.538, 0.888, 2.831], [-3.077, 3.553, 2.831], [-6.153, -1.776, 2.831], [-7.692, 0.888, 2.831], [-1.538, 6.217, 2.831], [-4.615, 6.217, 2.831], [-4.615, 0.888, 2.831], [-6.153, 3.553, 2.831], [-1.541, 0.888, 4.717], [-3.077, 3.553, 4.717], [-6.151, -1.779, 4.714], [-7.687, 0.888, 4.717], [-1.536, 6.223, 4.712], [-4.616, 6.212, 4.723], [-4.615, 0.885, 4.717], [-6.152, 3.548, 4.72], [-7.689, -0.891, 5.337], [-1.536, 4.448, 5.33], [-4.616, -0.891, 5.349], [-6.147, 1.774, 5.355], [-7.686, 4.441, 5.346], [-3.078, 7.104, 5.343], [-3.082, 1.777, 5.346], [-4.617, 4.432, 5.356], [-1.533, 4.454, 7.2], [-7.689, -0.895, 7.219], [-3.081, 1.779, 7.231], [-4.618, -0.891, 7.236], [-3.079, 7.1, 7.233], [-7.68, 4.441, 7.237], [-4.618, 4.424, 7.25], [-6.143, 1.772, 7.25], [-1.535, 2.683, 7.813], [-9.225, 5.323, 7.844], [-3.086, 0.003, 7.857], [-3.078, 5.309, 7.855], [-7.685, 2.656, 7.859], [-6.159, -0.007, 7.877], [-6.139, 5.335, 7.888], [-4.607, 2.653, 7.926], [-1.525, 2.718, 9.665], [-3.083, 5.296, 9.737], [-3.08, -0.005, 9.745], [-7.674, 2.662, 9.747], [-1.536, 7.974, 9.764], [-6.178, -0.02, 9.77], [-6.133, 5.342, 9.798], [-4.585, 2.628, 9.874], [-3.091, 7.068, 10.258], [-7.665, 4.43, 10.299], [-7.768, -0.894, 10.362], [-2.956, 1.763, 10.402], [-1.531, 4.456, 10.43], [-6.17, 1.737, 10.472], [-4.628, -0.859, 10.478], [-4.602, 4.431, 10.514], [-1.618, 1.624, 12.462], [-1.504, 4.554, 12.729], [-7.068, -0.501, 12.745], [-3.26, 6.81, 12.773], [-6.339, 1.67, 12.815], [-4.69, -0.685, 12.82], [-7.382, 4.095, 12.87], [-4.642, 4.543, 12.907], [-3.893, 2.024, 13.394], [-7.44, -2.251, 14.206], [-0.825, 3.652, 15.428], [-2.156, 1.468, 15.435], [-5.504, -0.978, 15.468], [-5.107, 2.886, 15.54], [-4.008, 5.185, 15.565], [-6.398, 0.868, 16.994], [-3.32, -0.87, 17.04], [-1.896, 5.418, 17.035], [-3.852, 1.712, 17.51], [-0.802, 0.042, 17.208], [-7.011, 3.489, 17.411], [-4.465, 4.381, 17.994], [-1.364, 2.672, 17.895], [-5.944, -1.873, 17.904], [-5.658, 2.243, 19.42], [-2.407, 0.44, 19.413], [-8.89, 4.154, 19.429], [-6.966, 0.013, 19.454], [-5.374, 6.29, 19.492], [-2.338, 4.506, 19.49], [-4.417, 4.395, 21.026], [-1.383, 2.606, 20.978], [-5.991, -1.813, 21.013], [-3.951, 1.779, 21.489], [-0.764, -0.024, 21.587], [-7.0, 3.564, 21.276], [-6.557, 0.951, 21.936], [-3.357, -0.846, 21.939], [-1.75, 5.3, 21.954]]}}, {"contact_face": "(001)", "contact_strains_percent": [-0.1, -5.9], "area_angstrom2": 65.6, "formula": "C64Rh34Si72Te21", "electron_barrier_eV": 1.32, "hole_barrier_eV": 1.59, "interface_energy_J_per_m2": 0.72, "rough_electron_barrier_at_the_opposite_face_eV": 1.02, "k_mesh": [4, 4, 1], "largest_force_eV_per_angstrom": 0.112, "relaxation_settled": true, "thickest_mixed_layer_angstrom": 0.0, "contact_atoms": 55, "contact_atoms_over_3.6_angstrom_from_the_semiconductors": 40, "structure_from_the_learned_potential": {"lattice_angstrom": [[-6.153, 0.0, 0.0], [3.077, -10.658, 0.0], [4.009, -5.2, 37.975]], "species": ["Rh", "Te", "Rh", "Rh", "Te", "Te", "Rh", "Te", "Te", "Te", "Rh", "Rh", "Rh", "Rh", "Rh", "Rh", "Rh", "Si", "Si", "Si", "Si", "Si", "Si", "Si", "Si", "C", "C", "C", "C", "C", "C", "C", "C", "Si", "Si", "Si", "Si", "Si", "Si", "Si", "Si", "C", "C", "C", "C", "C", "C", "C", "C", "Si", "Si", "Si", "Si", "Si", "Si", "Si", "Si", "C", "C", "C", "C", "C", "C", "C", "C", "Si", "Si", "Si", "Si", "Si", "Si", "Si", "Si", "C", "C", "C", "C", "C", "C", "C", "C", "Si", "Si", "Si", "Si", "Si", "Si", "Si", "Si", "C", "C", "C", "C", "C", "C", "C", "C", "Si", "Si", "Si", "Si", "Si", "Si", "Si", "Si", "C", "C", "C", "C", "C", "C", "C", "C", "Si", "Si", "Si", "Si", "Si", "Si", "Si", "Si", "C", "C", "C", "C", "C", "C", "C", "C", "Si", "Si", "Si", "Si", "Si", "Si", "Si", "Si", "C", "C", "C", "C", "C", "C", "C", "C", "Si", "Si", "Si", "Si", "Si", "Si", "Si", "Si", "Rh", "Rh", "Rh", "Te", "Te", "Te", "Rh", "Rh", "Te", "Rh", "Rh", "Te", "Te", "Rh", "Rh", "Rh", "Rh", "Te", "Te", "Te", "Rh", "Rh", "Rh", "Rh", "Rh", "Rh", "Te", "Te", "Te", "Rh", "Rh", "Rh", "Te", "Te", "Te", "Rh", "Rh", "Rh"], "cartesian_positions_angstrom": [[-3.758, -6.749, -15.226], [-2.438, -2.458, -15.124], [-2.785, -10.543, -15.085], [-4.912, -3.113, -15.075], [-1.345, -6.006, -15.058], [-0.363, -9.637, -14.945], [0.305, -7.417, -13.616], [-3.328, -8.588, -13.378], [-4.529, -5.056, -13.373], [0.129, -1.696, -13.232], [-1.602, -7.988, -11.219], [-1.435, -2.645, -11.165], [0.068, -5.31, -11.155], [-0.066, -10.66, -11.116], [1.515, -7.958, -11.118], [-3.105, -5.218, -11.113], [-6.096, -0.094, -11.092], [0.203, -3.458, -9.785], [-3.21, -3.37, -9.772], [-1.532, -6.186, -9.77], [-4.576, -1.198, -9.758], [-0.057, -8.861, -9.756], [-1.589, -0.894, -9.736], [-3.09, -8.912, -9.723], [1.562, -6.198, -9.697], [0.015, -3.55, -7.884], [-1.534, -6.22, -7.879], [-0.014, -8.884, -7.875], [-3.08, -3.54, -7.872], [-4.615, -0.913, -7.871], [-1.548, -0.888, -7.869], [-3.079, -8.883, -7.858], [1.543, -6.214, -7.845], [-1.534, -2.672, -7.25], [-6.147, -0.014, -7.247], [-3.067, -5.314, -7.242], [-0.003, -5.318, -7.24], [-3.092, -0.009, -7.241], [1.53, -7.998, -7.232], [-1.543, -7.988, -7.23], [-4.611, -2.672, -7.205], [-1.541, -7.992, -5.345], [-3.075, -5.327, -5.35], [-4.616, -2.667, -5.328], [1.534, -7.995, -5.348], [-0.002, -5.328, -5.349], [-1.536, -2.665, -5.353], [-3.08, 0.0, -5.351], [-0.001, -0.002, -5.354], [-3.079, -8.884, -4.716], [1.538, -6.215, -4.718], [-0.001, -3.552, -4.712], [-0.003, -8.883, -4.714], [-1.539, -6.215, -4.715], [-3.074, -3.552, -4.713], [-4.616, -0.889, -4.713], [-1.539, -0.889, -4.719], [-3.077, -8.882, -2.831], [1.538, -6.217, -2.831], [0.0, -3.553, -2.831], [0.0, -8.882, -2.831], [-1.538, -6.217, -2.831], [-3.077, -3.553, -2.831], [-4.615, -0.888, -2.831], [-1.538, -0.888, -2.831], [1.538, -9.77, -2.204], [0.0, -7.105, -2.204], [-1.538, -4.441, -2.204], [-1.538, -9.77, -2.204], [-3.077, -7.105, -2.204], [-4.615, -4.441, -2.204], [0.0, -1.776, -2.204], [-3.077, -1.776, -2.204], [1.538, -9.77, -0.317], [0.0, -7.105, -0.317], [-1.538, -4.441, -0.317], [-1.538, -9.77, -0.317], [-3.077, -7.105, -0.317], [-4.615, -4.441, -0.317], [0.0, -1.776, -0.317], [-3.077, -1.776, -0.317], [-1.538, -7.993, 0.314], [-3.077, -5.329, 0.314], [-4.615, -2.664, 0.314], [1.538, -7.993, 0.314], [0.0, -5.329, 0.314], [-1.538, -2.664, 0.314], [-3.077, 0.0, 0.314], [0.0, 0.0, 0.314], [-1.538, -7.993, 2.206], [-3.077, -5.329, 2.206], [-4.615, -2.664, 2.206], [1.538, -7.993, 2.206], [0.0, -5.329, 2.206], [-1.538, -2.664, 2.206], [-3.077, 0.0, 2.206], [0.0, 0.0, 2.206], [1.538, -9.77, 2.831], [0.0, -7.105, 2.831], [-1.538, -4.441, 2.831], [-1.538, -9.77, 2.831], [-3.077, -7.105, 2.831], [-4.615, -4.441, 2.831], [0.0, -1.776, 2.831], [-3.077, -1.776, 2.831], [1.537, -9.761, 4.723], [0.002, -7.103, 4.73], [-1.539, -4.446, 4.718], [-1.539, -9.76, 4.73], [-3.076, -7.101, 4.73], [-4.614, -4.449, 4.718], [-0.001, -1.78, 4.713], [-3.078, -1.777, 4.714], [-3.082, -8.873, 5.359], [1.538, -6.221, 5.361], [0.001, -3.562, 5.333], [0.004, -8.874, 5.365], [-1.535, -6.218, 5.357], [-3.078, -3.557, 5.333], [-4.618, -0.886, 5.334], [-1.538, -0.884, 5.332], [-1.537, -0.879, 7.209], [-4.622, -0.887, 7.212], [0.002, -3.568, 7.216], [-3.078, -3.56, 7.219], [-3.088, -8.867, 7.26], [-1.531, -6.219, 7.265], [1.539, -6.223, 7.27], [0.007, -8.87, 7.276], [-1.529, -2.658, 7.805], [-4.626, -2.663, 7.823], [-3.084, -0.012, 7.844], [-3.076, -10.649, 7.859], [-3.079, -5.334, 7.864], [-1.551, -8.001, 7.887], [0.013, -5.327, 7.898], [1.548, -7.98, 7.946], [-1.528, -2.646, 9.666], [-4.63, -2.681, 9.708], [-3.101, -0.025, 9.727], [-3.074, -10.647, 9.731], [-3.068, -5.326, 9.785], [-1.563, -8.007, 9.811], [0.014, -5.322, 9.821], [1.544, -7.963, 9.922], [-3.057, -3.519, 10.205], [-0.015, -8.912, 10.307], [-1.523, -6.217, 10.33], [-1.52, -0.886, 10.357], [-4.657, -0.924, 10.407], [-0.019, -3.514, 10.431], [-3.086, -8.942, 10.583], [1.55, -6.131, 10.634], [-1.492, -0.875, 12.641], [-0.34, -3.413, 12.69], [-4.813, -1.192, 12.723], [-2.99, -3.13, 12.77], [-0.278, -9.745, 12.768], [-1.917, -6.576, 12.917], [-2.906, -9.12, 12.976], [-4.303, -5.485, 13.004], [1.574, -7.633, 14.647], [-2.004, -4.637, 14.821], [-0.844, -8.327, 14.847], [-0.334, -0.604, 14.916], [0.523, -4.155, 14.992], [-2.822, -1.531, 15.03], [-3.109, -9.095, 16.281], [-5.084, -2.099, 16.49], [-4.092, -5.715, 16.375], [-0.679, -10.314, 16.701], [-2.765, -3.268, 16.976], [-1.731, -6.786, 16.827], [0.626, -8.005, 17.296], [-1.424, -0.875, 17.378], [-0.422, -4.483, 17.389], [-1.59, -8.731, 18.794], [-3.639, -1.553, 18.906], [-2.644, -5.162, 18.889], [2.152, -9.452, 18.829], [0.109, -2.37, 18.919], [1.108, -5.936, 18.878], [0.618, -8.004, 20.41], [-1.403, -0.88, 20.399], [-0.425, -4.438, 20.459], [-0.72, -10.322, 20.83], [-2.758, -3.267, 20.886], [-1.765, -6.824, 20.812], [-3.079, -9.168, 21.328], [-5.129, -2.129, 21.382], [-4.134, -5.573, 21.364]]}, "structure_relaxed_in_r2scan": {"lattice_angstrom": [[-6.153, 0.0, 0.0], [3.077, -10.658, 0.0], [4.048, -5.192, 37.997]], "species": ["Rh", "Te", "Rh", "Rh", "Te", "Te", "Rh", "Te", "Te", "Te", "Rh", "Rh", "Rh", "Rh", "Rh", "Rh", "Rh", "Si", "Si", "Si", "Si", "Si", "Si", "Si", "Si", "C", "C", "C", "C", "C", "C", "C", "C", "Si", "Si", "Si", "Si", "Si", "Si", "Si", "Si", "C", "C", "C", "C", "C", "C", "C", "C", "Si", "Si", "Si", "Si", "Si", "Si", "Si", "Si", "C", "C", "C", "C", "C", "C", "C", "C", "Si", "Si", "Si", "Si", "Si", "Si", "Si", "Si", "C", "C", "C", "C", "C", "C", "C", "C", "Si", "Si", "Si", "Si", "Si", "Si", "Si", "Si", "C", "C", "C", "C", "C", "C", "C", "C", "Si", "Si", "Si", "Si", "Si", "Si", "Si", "Si", "C", "C", "C", "C", "C", "C", "C", "C", "Si", "Si", "Si", "Si", "Si", "Si", "Si", "Si", "C", "C", "C", "C", "C", "C", "C", "C", "Si", "Si", "Si", "Si", "Si", "Si", "Si", "Si", "C", "C", "C", "C", "C", "C", "C", "C", "Si", "Si", "Si", "Si", "Si", "Si", "Si", "Si", "Rh", "Rh", "Rh", "Te", "Te", "Te", "Rh", "Rh", "Te", "Rh", "Rh", "Te", "Te", "Rh", "Rh", "Rh", "Rh", "Te", "Te", "Te", "Rh", "Rh", "Rh", "Rh", "Rh", "Rh", "Te", "Te", "Te", "Rh", "Rh", "Rh", "Te", "Te", "Te", "Rh", "Rh", "Rh"], "cartesian_positions_angstrom": [[-3.748, -6.754, -15.238], [-2.461, -2.45, -15.124], [-2.812, -10.507, -15.152], [-4.924, -3.142, -15.082], [-1.343, -6.006, -15.043], [-0.368, -9.632, -14.996], [0.341, -7.47, -13.624], [-3.265, -8.575, -13.376], [-4.537, -5.054, -13.365], [0.065, -1.691, -13.286], [-1.632, -8.026, -11.202], [-1.417, -2.613, -11.149], [0.084, -5.301, -11.136], [-0.064, -10.643, -11.093], [1.456, -7.946, -11.154], [-3.121, -5.256, -11.106], [-6.098, -0.122, -11.096], [0.187, -3.466, -9.778], [-3.149, -3.408, -9.781], [-1.528, -6.188, -9.784], [-4.578, -1.176, -9.754], [-0.074, -8.846, -9.744], [-1.584, -0.881, -9.72], [-3.139, -8.921, -9.75], [1.56, -6.203, -9.69], [0.023, -3.543, -7.874], [-1.53, -6.213, -7.884], [-0.016, -8.884, -7.868], [-3.072, -3.538, -7.87], [-4.611, -0.914, -7.862], [-1.547, -0.884, -7.857], [-3.085, -8.886, -7.871], [1.546, -6.218, -7.838], [-1.53, -2.665, -7.251], [-6.146, -0.008, -7.252], [-3.062, -5.314, -7.251], [0.001, -5.318, -7.247], [-3.09, -0.006, -7.24], [1.532, -8.0, -7.236], [-1.549, -7.984, -7.246], [-4.603, -2.668, -7.203], [-1.542, -7.988, -5.35], [-3.072, -5.323, -5.351], [-4.611, -2.665, -5.324], [1.535, -7.994, -5.345], [0.0, -5.324, -5.349], [-1.533, -2.662, -5.35], [-3.079, 0.003, -5.346], [0.003, 0.001, -5.352], [-3.078, -8.882, -4.721], [1.54, -6.213, -4.723], [0.001, -3.552, -4.714], [-0.004, -8.88, -4.718], [-1.537, -6.214, -4.72], [-3.07, -3.552, -4.715], [-4.615, -0.887, -4.715], [-1.537, -0.887, -4.722], [-3.077, -8.882, -2.831], [1.538, -6.217, -2.831], [0.0, -3.553, -2.831], [0.0, -8.882, -2.831], [-1.538, -6.217, -2.831], [-3.077, -3.553, -2.831], [-4.615, -0.888, -2.831], [-1.538, -0.888, -2.831], [1.538, -9.77, -2.204], [0.0, -7.105, -2.204], [-1.538, -4.441, -2.204], [-1.538, -9.77, -2.204], [-3.077, -7.105, -2.204], [-4.615, -4.441, -2.204], [0.0, -1.776, -2.204], [-3.077, -1.776, -2.204], [1.538, -9.77, -0.317], [0.0, -7.105, -0.317], [-1.538, -4.441, -0.317], [-1.538, -9.77, -0.317], [-3.077, -7.105, -0.317], [-4.615, -4.441, -0.317], [0.0, -1.776, -0.317], [-3.077, -1.776, -0.317], [-1.538, -7.993, 0.314], [-3.077, -5.329, 0.314], [-4.615, -2.664, 0.314], [1.538, -7.993, 0.314], [0.0, -5.329, 0.314], [-1.538, -2.664, 0.314], [-3.077, 0.0, 0.314], [0.0, 0.0, 0.314], [-1.538, -7.993, 2.206], [-3.077, -5.329, 2.206], [-4.615, -2.664, 2.206], [1.538, -7.993, 2.206], [0.0, -5.329, 2.206], [-1.538, -2.664, 2.206], [-3.077, 0.0, 2.206], [0.0, 0.0, 2.206], [1.538, -9.77, 2.831], [0.0, -7.105, 2.831], [-1.538, -4.441, 2.831], [-1.538, -9.77, 2.831], [-3.077, -7.105, 2.831], [-4.615, -4.441, 2.831], [0.0, -1.776, 2.831], [-3.077, -1.776, 2.831], [1.538, -9.763, 4.718], [0.002, -7.104, 4.724], [-1.538, -4.447, 4.713], [-1.538, -9.763, 4.726], [-3.076, -7.102, 4.724], [-4.614, -4.449, 4.713], [-0.0, -1.78, 4.71], [-3.076, -1.778, 4.71], [-3.081, -8.873, 5.36], [1.538, -6.221, 5.364], [0.002, -3.56, 5.335], [0.005, -8.874, 5.365], [-1.535, -6.218, 5.359], [-3.078, -3.557, 5.333], [-4.616, -0.887, 5.336], [-1.537, -0.883, 5.334], [-1.535, -0.879, 7.205], [-4.618, -0.89, 7.209], [0.003, -3.566, 7.212], [-3.076, -3.56, 7.21], [-3.086, -8.869, 7.252], [-1.532, -6.223, 7.257], [1.538, -6.223, 7.267], [0.009, -8.873, 7.267], [-1.529, -2.657, 7.813], [-4.621, -2.666, 7.829], [-3.082, -0.01, 7.851], [-3.073, -10.648, 7.859], [-3.077, -5.334, 7.871], [-1.548, -8.004, 7.894], [0.009, -5.326, 7.902], [1.548, -7.983, 7.954], [-1.524, -2.644, 9.669], [-4.618, -2.683, 9.709], [-3.093, -0.018, 9.727], [-3.068, -10.646, 9.728], [-3.069, -5.33, 9.779], [-1.561, -8.01, 9.808], [0.012, -5.317, 9.82], [1.548, -7.965, 9.926], [-3.048, -3.528, 10.209], [-0.012, -8.91, 10.328], [-1.526, -6.223, 10.324], [-1.518, -0.882, 10.363], [-4.649, -0.923, 10.394], [-0.011, -3.512, 10.434], [-3.082, -8.94, 10.582], [1.548, -6.13, 10.635], [-1.445, -0.864, 12.643], [-0.342, -3.392, 12.698], [-4.847, -1.206, 12.697], [-2.973, -3.079, 12.76], [-0.266, -9.772, 12.779], [-1.908, -6.552, 12.903], [-2.923, -9.165, 12.993], [-4.287, -5.472, 13.022], [1.6, -7.635, 14.622], [-2.005, -4.578, 14.795], [-0.836, -8.297, 14.795], [-0.375, -0.571, 14.978], [0.541, -4.172, 14.968], [-2.83, -1.555, 15.042], [-3.11, -9.094, 16.332], [-5.107, -2.136, 16.484], [-4.07, -5.698, 16.367], [-0.684, -10.307, 16.71], [-2.78, -3.269, 16.988], [-1.74, -6.814, 16.841], [0.624, -8.002, 17.244], [-1.439, -0.887, 17.403], [-0.442, -4.492, 17.331], [-1.601, -8.699, 18.818], [-3.68, -1.486, 18.886], [-2.671, -5.136, 18.897], [2.129, -9.432, 18.847], [0.092, -2.385, 18.93], [1.084, -5.949, 18.858], [0.611, -8.009, 20.437], [-1.421, -0.881, 20.389], [-0.42, -4.461, 20.431], [-0.726, -10.32, 20.856], [-2.76, -3.255, 20.902], [-1.771, -6.82, 20.829], [-3.071, -9.165, 21.343], [-5.126, -2.099, 21.38], [-4.133, -5.603, 21.347]]}}], "notes_on_the_results": {"notes": ["the search could add or remove atoms at the chemical potentials given, as if from a reservoir, and the interface energy includes what that gained; had the two crystals been their only source, with pure elements left over, the same cells would give 1.16 J/m², or less if those elements reacted in turn"]}, "run_times": ["structure search with the learned potential PET-MAD, 2 runs (191 to 207 atoms): 718 to 1,036 s each on 16 vCPUs (AMD EPYC).", "r²SCAN relaxation in our DFT code, 2 runs (191 to 207 atoms): 224 to 267 s each on 16 vCPUs (Intel Xeon).", "r²SCAN single point in our DFT code (207 atoms): 3,510 s on 16 vCPUs (Intel Xeon).", "r²SCAN single point in our DFT code (191 atoms): 293 s on 16 vCPUs (Intel Xeon)."]}